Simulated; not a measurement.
{"case": "Co in place of Ti at the interface of C49-TiSi₂(010) on Si(001)", "method": "The results below are calculated by density functional theory, and not measured. Each follows the name of its functional. The learned potential PET-MAD relaxed 173 starting structures. From its lowest and undistorted sites, r²SCAN in our DFT code (PAW, 500 eV, Gaussian smearing of 0.1 eV) relaxed 20 to 0.02 eV/Å on a shifted 3×3 k-mesh, and gave the listed sites' values on 6×6. The slab has a dipole correction. Its two ends are held, at the distance that PET-MAD's relaxation or else the clean cell gave, unless r²SCAN's stress across it was over 0.3 GPa and so reset that. HSE06, also in our DFT code, ran on the whole cell at r²SCAN's structures. Its value is its difference from r²SCAN on 4×4, added to r²SCAN's. Taking that on 3×3 instead moves the energies and shifts that are given by up to 0.02 eV. For 4 of HSE06's sites our DFT code warned that a state with a gap or unpaired electrons might lie lower, which wasn't pursued. Band edges are the bulk crystal's in the same functional, placed in the cell by the potential at its atoms. For the lower density, only each region's lowest site, and any undistorted rival of a distorted one, were relaxed again by r²SCAN in a wider cell, with spin where they had it and values on 3×3. The meshes leave a change of under about 0.03 eV between the densities unresolved. A site has spin only where a moment is given. Nothing has spin–orbit coupling.", "check_against_measurements": "This method failed its check against measurements: r²SCAN missed 14 segregation and partition energies at silicides and germanides by 0.46 eV (root mean square), against 0.28 eV for guessing zero, though nearly all of those rest on one study each and about half weren't at equilibrium. Its shifts at the lowest site missed 22 measured changes in the effective barrier, mostly at unknown densities of dopant, by 0.26 eV, against 0.29 eV for guessing no change, and had the right sign for only 11 of the 15 that were 0.1 eV or more. No measurement tested the segregation energy from the semiconductor's interior, which site is lowest, the barriers themselves, or any value in HSE06 or at the lower density.", "numerical_checks": "In 24 cases at contacts, r²SCAN single points in VASP came within 0.08 eV of our DFT code's for one segregation energy each and any shift, and a finer k-mesh moved those by up to 0.04 eV. A longer search found no lower site for that energy but for a form of Se in Si that only a dense sheet can take. A slab thinner by a fifth moved four dopants' energies at one contact by up to 0.07 eV from the semiconductor's interior and 0.13 eV from the metal's.", "limits": "This is one ordered interface at 0 K, with one dopant atom in each cell. It has no steps, dislocations, vacancies, clusters or second phases, which can dominate a real sample, and nothing tests whether so much of the dopant would dissolve.", "interface": "Calculated figures here are r²SCAN's, unless another method is named. C49-TiSi₂ (space group Cmcm, with a = 3.53, b = 13.52 and c = 3.57 Å before straining) is laid with its (010) face on Si(001), and its [0 0 1] direction along the semiconductor's [1 3 0]. The semiconductor has r²SCAN's own lattice, and the contact is strained to fit it, by −3.4% along that direction and −2.4% across it. That leaves it under a mean compression of 8.3 GPa, which a relaxed film lacks. That stress raises a dopant's energy inside the contact by about 0.26 eV for each 5 Å³ that it adds, and does the opposite for one that shrinks the crystal. This orientation was picked because it fits a small cell, and needn't be the one in which a real film grows. The Si ends in a plane of 4 Si, with 1 bond between those atoms. The next plane has 5 Si, and the one over it 5 Ti. The bonds from the semiconductor to the contact, up to 1.2 times the sum of the covalent radii, are 6 Si–Si of 2.36 to 2.56 Å and 4 Si–Ti of 2.67 to 2.79 Å. The slab has 29 Å of the semiconductor under 17 Å of the contact. The contact's far face is held on the strained crystal's sites, and is bare. Hydrogen closes every bond of the semiconductor's far face. The learned potential PET-MAD searched over where each crystal ends and how the two lie, with single atoms of Ti and Si added or removed, and r²SCAN relaxed 10 of its lowest structures. The lowest of those was taken. Short anneals with that potential then found no lower arrangement of the same atoms, and in r²SCAN another is only 0.10 eV higher. The search may have missed a lower structure, and kept only abrupt ones, so any mixing or further reaction of the two crystals is left out. The structure wasn't compared with a measured one.", "definitions": "The segregation energy is that of the cell with Co on the lowest site found at the interface, less that with it on the lowest found in one side's interior, both in place of Ti. It is negative where the dopant prefers the interface, which reaches from about 2.9 Å under the boundary to 4.7 Å over it. The boundary is the height at which Si, below, meets C49-TiSi₂. The energies in sites count from that lowest site at the interface. Every cell is neutral and has one dopant, so in an interior too the dopants form a sheet. Its carriers can pass to the other side, 1 to 2 nm away, so that reference isn't a bulk crystal's at a set Fermi level. The shift is the doped cell's barrier for electrons less the clean cell's, from the electrostatic potential at the deep atoms of each side, so that it includes any band bending in the first 1 to 2 nm. The barrier for holes changes by as much the other way. A barrier lies between the Fermi level and a band edge of bulk Si, and is negative where the Fermi level is in that band. Co was also tried in place of Si or as an interstitial, with DFT only where the potential put that near the lowest. Sites that replace different atoms are compared at the chemical potentials that the crystals Si and TiSi₂ set.", "warnings": ["Some of these results are doubtful; see the notes after them."], "dopant_density_in_1e14_per_cm2": 1.69, "segregation_energy_eV": {"from the interior of C49-TiSi₂": {"r2SCAN": -1.7, "HSE06": -1.68}}, "electron_barrier_shift_eV": {"r2SCAN": 0.04, "HSE06": 0.07}, "lowest_site_at_the_interface": {"relaxed_in": "r2SCAN", "place": "the second atomic layer of C49-TiSi₂", "sort": "in place of Ti", "height_over_the_boundary_A": 2.2, "neighbours": "7 Si at 2.25 to 2.40 Å", "replaces_atom": 106, "moved_off_that_site_A": 0.5}, "barriers_eV": {"r2SCAN": {"clean": {"for electrons": 0.4, "for holes": 0.38}, "doped": {"for electrons": 0.44, "for holes": 0.34}}, "HSE06": {"clean": {"for electrons": 0.53, "for holes": 0.62}, "doped": {"for electrons": 0.6, "for holes": 0.55}}}, "at_a_lower_density_in_r2SCAN": {"dopant_density_in_1e14_per_cm2": 0.84, "segregation_energy_eV": {"from the interior of C49-TiSi₂": -1.51}, "electron_barrier_shift_eV": 0.04, "neighbours_at_the_interface": "7 Si at 2.25 to 2.40 Å"}, "over_all_sorts_of_site_in_r2SCAN": {"lowest_sort": {"at the interface": "as an interstitial", "inside Si": "as an interstitial", "inside C49-TiSi₂": "in place of Si"}, "segregation_energy_eV": {"from the interior of Si": -2.25, "from the interior of C49-TiSi₂": -1.08}, "electron_barrier_shift_eV": 0.01}, "sites": [{"relaxed_in": "r2SCAN", "place": "the interior of Si", "sort": "as an interstitial", "height_over_the_boundary_A": -12.4, "neighbours": "6 Si at 2.32 to 2.33 Å", "moment_muB": {"r2SCAN": 1.1}, "counts_as_the_interface": false, "energy_eV": {"r2SCAN": 2.22}, "raises_the_upper_ends_levels_against_the_lowers_by_eV": {"r2SCAN": 0.13}}, {"relaxed_in": "r2SCAN", "place": "the interface", "sort": "as an interstitial", "height_over_the_boundary_A": -0.4, "neighbours": "6 Si at 2.18 to 2.44 Å and 2 Ti at 2.66 to 2.87 Å", "largest_move_of_another_atom_A": 0.9, "counts_as_the_interface": true, "energy_eV": {"r2SCAN": -0.03, "HSE06": 0.05}, "electron_barrier_shift_eV": {"r2SCAN": 0.01, "HSE06": 0.0}}, {"relaxed_in": "r2SCAN", "place": "the second atomic layer of C49-TiSi₂", "sort": "in place of Ti", "height_over_the_boundary_A": 1.5, "neighbours": "7 Si at 2.25 to 2.47 Å and 2 Ti at 2.95 to 3.07 Å", "replaces_atom": 106, "moved_off_that_site_A": 0.8, "largest_move_of_another_atom_A": 0.9, "counts_as_the_interface": true, "energy_eV": {"r2SCAN": 0.29}, "electron_barrier_shift_eV": {"r2SCAN": -0.01}}, {"relaxed_in": "r2SCAN", "place": "the second atomic layer of C49-TiSi₂", "sort": "in place of Ti", "height_over_the_boundary_A": 2.1, "neighbours": "8 Si at 2.28 to 2.47 Å and 1 Ti at 3.17 Å", "replaces_atom": 101, "moved_off_that_site_A": 0.4, "counts_as_the_interface": true, "energy_eV": {"r2SCAN": 0.03, "HSE06": 0.1}, "electron_barrier_shift_eV": {"r2SCAN": 0.03, "HSE06": 0.05}}, {"relaxed_in": "r2SCAN", "place": "the second atomic layer of C49-TiSi₂", "sort": "in place of Ti", "height_over_the_boundary_A": 2.2, "neighbours": "7 Si at 2.25 to 2.40 Å", "replaces_atom": 106, "moved_off_that_site_A": 0.5, "counts_as_the_interface": true, "energy_eV": {"r2SCAN": 0.0, "HSE06": 0.0}, "electron_barrier_shift_eV": {"r2SCAN": 0.04, "HSE06": 0.07}}, {"relaxed_in": "r2SCAN", "place": "the second atomic layer of C49-TiSi₂", "sort": "in place of Ti", "height_over_the_boundary_A": 2.4, "neighbours": "8 Si at 2.26 to 2.46 Å", "replaces_atom": 121, "moved_off_that_site_A": 0.8, "largest_move_of_another_atom_A": 0.6, "counts_as_the_interface": true, "energy_eV": {"r2SCAN": 0.21}, "electron_barrier_shift_eV": {"r2SCAN": 0.36}}, {"relaxed_in": "r2SCAN", "place": "the interior of C49-TiSi₂", "sort": "in place of Ti", "height_over_the_boundary_A": 9.1, "neighbours": "8 Si at 2.28 to 2.56 Å", "replaces_atom": 129, "moved_off_that_site_A": 0.5, "counts_as_the_interface": false, "energy_eV": {"r2SCAN": 1.7, "HSE06": 1.68}}, {"relaxed_in": "r2SCAN", "place": "the interior of C49-TiSi₂", "sort": "in place of Si", "height_over_the_boundary_A": 10.9, "neighbours": "6 Si at 2.33 to 2.76 Å and 4 Ti at 2.51 to 2.91 Å", "replaces_atom": 171, "moment_muB": {"r2SCAN": 1.3}, "counts_as_the_interface": false, "energy_eV": {"r2SCAN": 1.05}}, {"relaxed_in": "r2SCAN", "place": "the interior of C49-TiSi₂", "sort": "as an interstitial", "height_over_the_boundary_A": 11.4, "neighbours": "5 Si at 2.09 to 2.12 Å and 5 Ti at 2.73 to 2.89 Å", "counts_as_the_interface": false, "energy_eV": {"r2SCAN": 1.11}}], "change_in_an_electrons_potential_energy": {"about": "In r²SCAN, with the dopant on that lowest site: the median over the other atoms in slices of 4 Å, against the deep atoms of Si.", "height_over_the_boundary_A": [-29, -26, -23, -19, -14, -10, -6, -2, 3, 7, 10, 14, 17], "eV": [0.0, 0.0, 0.0, 0.0, 0.0, 0.0, 0.0, 0.02, -0.13, -0.04, -0.05, -0.04, -0.04]}, "structures": {"about": "Cartesian positions in Å, both relaxed in r²SCAN. The doped one has the lowest site at the interface, and began from PET-MAD's relaxed structure. Atoms count from 1.", "cell": [[7.6993, 0.0, 0.0], [0.0, 7.6993, 0.0], [0.0, 0.0, 61.1547]], "boundary_z": 37.22, "held_atoms": [1, 2, 9, 10, 17, 18, 25, 26, 33, 34, 35, 36, 37, 38, 39, 40, 141, 143, 144, 149, 151, 152, 157, 159, 160, 165, 167, 168, 173, 175, 176], "clean": ["Si 3.557 3.854 7.873", "Si 3.905 5.779 9.159", "Si 5.825 1.930 10.520", "Si 5.788 3.855 11.880", "Si 0.014 0.005 13.240", "Si 0.016 1.930 14.601", "Si 1.941 5.780 15.962", "Si 1.941 0.005 17.323", "Si 3.558 0.004 7.873", "Si 3.905 1.929 9.159", "Si 5.825 5.779 10.520", "Si 5.788 0.005 11.880", "Si 0.014 3.855 13.240", "Si 0.016 5.780 14.601", "Si 1.941 1.930 15.962", "Si 1.941 3.856 17.323", "Si 7.406 3.855 7.877", "Si 0.056 5.780 9.162", "Si 1.976 1.930 10.520", "Si 1.939 3.855 11.880", "Si 3.864 0.005 13.241", "Si 3.866 1.930 14.602", "Si 5.791 5.780 15.963", "Si 5.791 0.006 17.325", "Si 7.405 0.005 7.877", "Si 0.055 1.930 9.162", "Si 1.977 5.780 10.520", "Si 1.939 0.005 11.880", "Si 3.864 3.855 13.241", "Si 3.866 5.780 14.602", "Si 5.791 1.930 15.963", "Si 5.791 3.855 17.325", "H 2.084 3.853 7.670", "H 4.124 3.854 6.500", "H 2.085 0.004 7.669", "H 4.125 0.004 6.500", "H 0.270 3.855 6.503", "H 5.932 3.857 7.678", "H 5.931 0.006 7.679", "H 0.269 0.005 6.503", "Si 3.865 3.856 18.685", "Si 3.865 5.781 20.047", "Si 5.790 1.931 21.404", "Si 5.790 3.855 22.765", "Si 0.012 0.007 24.131", "Si 0.013 1.932 25.493", "Si 1.941 5.781 26.832", "Si 1.935 7.697 28.195", "Si 3.852 3.857 29.578", "Si 3.865 0.006 18.685", "Si 3.864 1.931 20.046", "Si 5.791 5.781 21.406", "Si 5.791 0.008 22.765", "Si 0.011 3.855 24.130", "Si 0.007 5.780 25.491", "Si 1.941 1.932 26.847", "Si 1.947 3.865 28.195", "Si 3.840 0.003 29.572", "Si 0.017 3.856 18.685", "Si 0.017 5.780 20.047", "Si 1.941 1.931 21.411", "Si 1.941 3.857 22.774", "Si 3.871 0.007 24.130", "Si 3.869 1.931 25.493", "Si 5.791 5.781 26.871", "Si 5.788 0.012 28.233", "Si 0.042 3.861 29.572", "Si 0.017 0.006 18.685", "Si 0.018 1.931 20.046", "Si 1.941 5.781 21.410", "Si 1.941 0.006 22.774", "Si 3.869 3.856 24.131", "Si 3.875 5.782 25.491", "Si 5.791 1.931 26.862", "Si 5.794 3.851 28.233", "Si 0.031 0.006 29.578", "Si 3.858 5.783 30.941", "Si 5.791 1.932 32.186", "Si 5.746 3.801 33.576", "Si 7.690 7.697 35.047", "Si 0.005 1.911 36.420", "Si 3.450 6.584 38.231", "Si 3.818 1.926 30.931", "Si 5.791 5.782 32.290", "Si 5.836 0.063 33.577", "Si 7.598 3.819 35.003", "Si 7.041 5.776 36.259", "Si 1.941 1.935 37.767", "Si 0.025 5.780 30.941", "Si 1.941 1.932 32.390", "Si 1.907 3.900 33.739", "Si 3.984 0.047 35.004", "Si 3.878 1.955 36.421", "Si 6.501 0.504 38.177", "Si 0.065 1.937 30.931", "Si 1.941 5.782 32.319", "Si 1.975 7.664 33.739", "Si 3.892 3.867 35.048", "Si 4.540 5.789 36.260", "Si 5.080 3.367 38.178", "Ti 1.166 7.320 38.961", "Ti 6.557 0.385 42.940", "Si 1.170 7.319 43.556", "Si 7.329 6.559 40.881", "Si 0.401 1.165 40.927", "Ti 4.208 1.212 38.957", "Ti 1.941 1.936 42.971", "Si 4.256 1.167 43.559", "Si 2.696 0.401 40.921", "Si 3.481 2.706 40.927", "Ti 2.716 4.250 38.961", "Ti 0.389 5.016 42.934", "Si 2.711 4.252 43.556", "Si 1.185 3.470 40.921", "Si 1.941 5.785 40.912", "Ti 7.373 2.658 38.957", "Ti 5.024 3.486 42.940", "Si 7.325 2.704 43.559", "Si 5.790 1.936 40.916", "Si 6.557 4.242 40.883", "Ti 5.791 5.785 38.748", "Ti 3.493 6.555 42.934", "Si 5.790 5.785 43.573", "Si 4.252 5.012 40.881", "Si 5.024 7.328 40.883", "Si 0.433 4.986 38.231", "Ti 2.710 0.396 45.803", "Si 0.400 1.162 45.160", "Ti 5.790 1.936 45.805", "Si 3.481 2.709 45.160", "Ti 4.252 5.016 45.806", "Si 1.941 5.785 45.165", "Ti 1.171 3.476 45.803", "Si 6.561 4.243 45.169", "Ti 7.329 6.555 45.806", "Si 5.020 7.327 45.169", "Ti 0.401 1.166 49.816", "Si 2.710 0.396 50.507", "Si 1.171 7.326 47.814", "Si 1.941 1.936 47.817", "Ti 4.250 1.166 52.649", "Si 1.941 1.936 52.151", "Si 2.711 0.397 54.654", "Si 3.480 2.706 54.655", "Ti 3.481 2.706 49.816", "Si 5.790 1.936 50.507", "Si 4.251 1.166 47.815", "Si 5.020 3.476 47.819", "Ti 7.330 2.706 52.649", "Si 5.020 3.476 52.151", "Si 5.790 1.936 54.654", "Si 6.560 4.246 54.655", "Ti 1.941 5.786 49.816", "Si 4.250 5.016 50.507", "Si 2.710 4.246 47.814", "Si 3.480 6.557 47.819", "Ti 5.790 5.786 52.649", "Si 3.481 6.556 52.150", "Si 4.250 5.016 54.654", "Si 5.020 7.326 54.655", "Ti 6.560 4.246 49.818", "Si 1.171 3.476 50.507", "Si 7.330 2.706 47.815", "Si 0.401 5.015 47.819", "Ti 2.710 4.246 52.649", "Si 0.401 5.016 52.150", "Si 1.171 3.476 54.654", "Si 1.941 5.786 54.655", "Ti 5.021 7.326 49.818", "Si 7.330 6.556 50.507", "Si 5.790 5.786 47.816", "Si 6.561 0.396 47.819", "Ti 1.171 7.326 52.649", "Si 6.560 0.396 52.151", "Si 7.330 6.556 54.654", "Si 0.401 1.166 54.655"], "doped": ["Si 3.557 3.854 7.821", "Si 3.905 5.779 9.107", "Si 5.820 1.945 10.470", "Si 5.765 3.873 11.831", "Si -0.013 0.035 13.194", "Si -0.025 1.964 14.557", "Si 1.895 5.825 15.920", "Si 1.880 0.055 17.283", "Si 3.558 0.004 7.821", "Si 3.905 1.929 9.107", "Si 5.820 5.794 10.470", "Si 5.766 0.023 11.832", "Si -0.013 3.885 13.194", "Si -0.025 5.813 14.557", "Si 1.895 1.976 15.920", "Si 1.881 3.905 17.284", "Si 7.406 3.855 7.825", "Si 0.056 5.780 9.110", "Si 1.972 1.945 10.470", "Si 1.917 3.873 11.832", "Si 3.837 0.035 13.195", "Si 3.825 1.964 14.558", "Si 5.745 5.825 15.922", "Si 5.730 0.055 17.285", "Si 7.405 0.005 7.825", "Si 0.055 1.930 9.110", "Si 1.972 5.795 10.470", "Si 1.917 0.024 11.832", "Si 3.837 3.885 13.195", "Si 3.825 5.814 14.558", "Si 5.745 1.976 15.922", "Si 5.731 3.904 17.286", "H 2.084 3.853 7.618", "H 4.124 3.854 6.448", "H 2.085 0.004 7.617", "H 4.125 0.004 6.449", "H 0.270 3.855 6.451", "H 5.932 3.857 7.626", "H 5.931 0.006 7.627", "H 0.269 0.005 6.451", "Si 3.800 3.916 18.649", "Si 3.785 5.846 20.011", "Si 5.706 2.006 21.371", "Si 5.691 3.936 22.731", "Si -0.091 0.097 24.105", "Si -0.107 2.030 25.464", "Si 1.818 5.882 26.811", "Si 1.796 7.812 28.161", "Si 3.709 3.974 29.570", "Si 3.800 0.067 18.647", "Si 3.785 1.994 20.011", "Si 5.707 5.858 21.372", "Si 5.693 0.087 22.736", "Si -0.093 3.947 24.097", "Si -0.109 5.872 25.465", "Si 1.818 2.043 26.817", "Si 1.811 3.969 28.181", "Si 3.696 0.123 29.535", "Si -0.047 3.916 18.649", "Si -0.062 5.846 20.011", "Si 1.858 2.006 21.379", "Si 1.842 3.938 22.740", "Si 3.769 0.098 24.106", "Si 3.752 2.032 25.464", "Si 5.672 5.883 26.850", "Si 5.649 0.127 28.199", "Si -0.092 3.979 29.573", "Si -0.048 0.067 18.647", "Si -0.061 1.995 20.012", "Si 1.857 5.858 21.377", "Si 1.844 0.085 22.746", "Si 3.766 3.950 24.099", "Si 3.759 5.874 25.468", "Si 5.667 2.046 26.837", "Si 5.662 3.962 28.226", "Si -0.113 0.142 29.541", "Si 3.686 5.920 30.917", "Si 5.629 2.042 32.191", "Si 5.564 3.962 33.514", "Si 7.507 7.840 35.091", "Si -0.343 2.094 36.412", "Si 3.576 6.956 38.375", "Si 3.672 2.032 30.912", "Si 5.627 5.930 32.241", "Si 5.679 0.165 33.592", "Si 7.414 3.938 34.931", "Si 6.965 5.843 36.250", "Si 1.779 1.871 37.646", "Si -0.131 5.932 30.907", "Si 1.806 2.047 32.387", "Si 1.714 4.056 33.665", "Si 3.858 0.151 35.083", "Si 3.670 2.191 36.286", "Si 6.263 0.376 38.440", "Si -0.085 2.049 30.936", "Si 1.764 5.961 32.303", "Si 1.822 7.807 33.802", "Si 3.686 4.083 34.945", "Si 4.491 5.875 36.348", "Si 5.088 2.954 37.978", "Ti 1.134 7.276 38.912", "Ti 6.605 0.352 42.941", "Si 1.216 7.295 43.544", "Si 7.363 6.504 40.852", "Si 0.451 1.118 40.915", "Co 4.417 1.187 39.452", "Ti 1.988 1.911 42.931", "Si 4.294 1.142 43.540", "Si 2.755 0.380 40.874", "Si 3.527 2.703 40.907", "Ti 2.805 4.280 38.889", "Ti 0.434 4.989 42.915", "Si 2.742 4.230 43.552", "Si 1.243 3.436 40.881", "Si 1.986 5.764 40.869", "Ti 7.435 2.601 38.956", "Ti 5.053 3.464 42.941", "Si 7.365 2.682 43.559", "Si 5.875 1.912 41.011", "Si 6.605 4.188 40.877", "Ti 5.827 5.565 38.764", "Ti 3.530 6.529 42.902", "Si 5.827 5.759 43.572", "Si 4.298 4.979 40.861", "Si 5.088 7.271 40.924", "Si 0.470 4.922 38.136", "Ti 2.740 0.377 45.795", "Si 0.434 1.139 45.152", "Ti 5.816 1.915 45.794", "Si 3.510 2.684 45.147", "Ti 4.279 4.997 45.799", "Si 1.970 5.764 45.158", "Ti 1.200 3.455 45.795", "Si 6.593 4.222 45.168", "Ti 7.358 6.537 45.795", "Si 5.047 7.306 45.159", "Ti 0.413 1.158 49.810", "Si 2.720 0.391 50.504", "Si 1.191 7.312 47.807", "Si 1.960 1.922 47.813", "Ti 4.250 1.166 52.649", "Si 1.943 1.934 52.147", "Si 2.711 0.397 54.654", "Si 3.480 2.706 54.655", "Ti 3.493 2.698 49.812", "Si 5.799 1.931 50.503", "Si 4.270 1.152 47.808", "Si 5.039 3.462 47.814", "Ti 7.330 2.706 52.649", "Si 5.022 3.473 52.146", "Si 5.790 1.936 54.654", "Si 6.560 4.246 54.655", "Ti 1.952 5.778 49.811", "Si 4.259 5.011 50.502", "Si 2.731 4.232 47.807", "Si 3.500 6.542 47.815", "Ti 5.790 5.786 52.649", "Si 3.482 6.553 52.148", "Si 4.250 5.016 54.654", "Si 5.020 7.326 54.655", "Ti 6.572 4.237 49.812", "Si 1.180 3.471 50.503", "Si 7.349 2.692 47.807", "Si 0.421 5.001 47.815", "Ti 2.710 4.246 52.649", "Si 0.403 5.013 52.147", "Si 1.171 3.476 54.654", "Si 1.941 5.786 54.655", "Ti 5.033 7.318 49.811", "Si 7.339 6.551 50.504", "Si 5.810 5.772 47.809", "Si 6.579 0.381 47.814", "Ti 1.171 7.326 52.649", "Si 6.562 0.394 52.148", "Si 7.330 6.556 54.654", "Si 0.401 1.166 54.655"]}, "notes_on_the_results": {"warnings": ["On some of the other sites r²SCAN's Fermi level reaches a band edge, which limits their shifts.", "In r²SCAN the fit leaves C49-TiSi₂ under a mean pressure of 8.3 GPa, which can move a misfitting dopant's energy there by tenths of an eV from a relaxed film's.", "Inside C49-TiSi₂, r²SCAN puts Co 0.65 eV lower in place of Si, so the main value from there isn't counted from its lowest site.", "In r²SCAN the segregation energy from C49-TiSi₂ changes by +0.19 eV at the lower density, so the main value isn't a lone dopant's."]}, "run_times": ["r²SCAN relaxation in our DFT code, 25 runs (176 to 352 atoms): 179 to 1,299 s each on 16 vCPUs (AMD EPYC).", "search of the dopant's sites with the learned potential PET-MAD (176 atoms): 543 s on 16 vCPUs (AMD EPYC).", "r²SCAN single point in our DFT code, 21 runs (2 to 352 atoms): 3 to 614 s each on 16 vCPUs (AMD EPYC, Intel Xeon).", "run in our DFT code that needed a larger machine, 7 runs (176 to 177 atoms): 550 to 1,715 s each on 16 vCPUs (AMD EPYC).", "r²SCAN relaxation in our DFT code, 7 runs (176 to 177 atoms): 350 to 869 s each on 32 vCPUs (AMD EPYC).", "r²SCAN single point in our DFT code, 3 runs (176 to 352 atoms): 367 to 680 s each on 32 vCPUs (AMD EPYC).", "run in our DFT code that needed a larger machine (177 atoms): 503 s on 32 vCPUs (AMD EPYC).", "r²SCAN single point in our DFT code (177 atoms): 476 s on 60 vCPUs (AMD EPYC).", "HSE06 single point in our DFT code, 5 runs (176 to 177 atoms): 486 to 773 s each on 60 vCPUs (Intel Xeon).", "HSE06 single point in our DFT code, 5 runs (176 to 177 atoms): 357 to 482 s each on 32 vCPUs (AMD EPYC).", "HSE06 single point in our DFT code (2 atoms): 7 s on 16 vCPUs (AMD EPYC).", "HSE06 single point in our DFT code (6 atoms): 49 s on 16 vCPUs (AMD EPYC).", "r²SCAN band edges of a bulk crystal in our DFT code, 2 runs (2 atoms): 5 s each on 16 vCPUs (AMD EPYC).", "HSE06 band edges of a bulk crystal in our DFT code (2 atoms): 7 s on 16 vCPUs (AMD EPYC)."]}